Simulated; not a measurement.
{"material": "amorphous SiO₂/largely crystalline HfO₂ with an oxide layer of 75% Nb and 25% Sr", "family": "dipole layers between amorphous silica and largely crystalline hafnia", "design": {"dopant": "Sr", "codopant": "Nb", "share": 75}, "added_cations_1e14_per_cm2": {"Nb": 5.44, "Sr": 1.81}, "method": "Learned potentials made this structure. NEP89 quenched the two films, and PET-MAD relaxed them, and then, with every mass set to 25 u, melted the middle of the stack at 5000 K, held it at 3200 K for 4.5 ps, cooled it to 1400 K in 9 ps and then to 100 K, and relaxed it. r²SCAN at 500 eV (PAW, Γ point, dipole correction) then relaxed it for up to 12 steps, towards 0.12 eV/Å. Atoms tagged 0 stayed where the potentials put them, and those tagged 2 moved as one body. The undoped stacks' and crystalline oxides' values were calculated beforehand in the DFT code, with the same PAW files. A threshold shift is the vacuum step of a blank, which is the same stack with a layer of HfO₂, less this stack's.", "check_against_measurements": "This method missed its check: for six elements, differences between mean shifts were 0.32 V off, where 0.25 was allowed and predicting no change gives 0.44. That supports a large change's direction, and not its size. The other quantities are unchecked. No measured shift was compared for Nb. Measured with Sr alone, in other stacks: the most negative of five caps of unknown dose (Kirsch et al., Applied Physics Letters, 2008), whose shifts were 0.25 to 0.6 V in size (Sivasubramani et al., VLSI Symposium 2007).", "limits": "There is no silicon channel, gate metal or fixed charge, and the layer was put at the interface by hand. The potentials have no explicit long-range electrostatics. PET-MAD's energies favour large dipoles more than r²SCAN's do, so it probably exaggerates differences between layers. The slab's free faces can set its gap. The melt's height is fixed by an assumed volume for each oxide, which the added thickness mostly repeats.", "note": "This is one small glass. Its step scatters from glass to glass by 0.6 to 1.2 V, depending on the layer, so only the mean of many is a prediction. A state's shares are as the DFT code divides it among the atoms, and another division would give other shares.", "zero_of_the_shifts": "The blank only adds HfO₂ to HfO₂, which should shift nothing, yet its vacuum step lies 0.26 ± 0.05 V from that of the stack with no layer, for an unknown cause. So the zero of these shifts is unsure by about that much, and those from the blank were mostly more negative than the measured ones.", "threshold_shift_of_all_cells_V": {"mean": -0.516, "standard_error": 0.071, "cells": 128, "mean_from_the_stack_with_no_layer": -0.252}, "r2SCAN": {"vacuum_step_hafnia_less_silica_eV": -1.526, "slab_gap_eV": 3.054, "highest_filled_state_shares": {"O": 0.96, "Si": 0.02, "Hf": 0.01, "Nb": 0.01, "Sr": 0.01}, "lowest_empty_state_shares": {"O": 0.33, "Si": 0.0, "Hf": 0.04, "Nb": 0.63, "Sr": 0.0}, "threshold_shift_V": -0.101, "largest_force_left_eV_per_angstrom": 0.05, "dopants": {"Nb": {"effective_coordination_number": 4.85, "oxygen_bond_angstrom": 1.933, "share_of_its_oxygens_on_Si": 0.19, "share_of_its_oxygens_on_Hf": 0.63}, "Sr": {"effective_coordination_number": 4.5, "oxygen_bond_angstrom": 2.513, "share_of_its_oxygens_on_Si": 0.11, "share_of_its_oxygens_on_Hf": 0.44}}, "Si_O_Si_bridges": 45, "oxygens_on_one_Si": 6, "O_O_bonds": 0}, "structure_from_the_learned_potentials": {"cell_angstrom": [10.5, 10.5, 30.0], "elements": "O O O Si O Si Si Si O O O O O O Si O Si Si O O O O O O Si O Si O O Si Si Si O Si O O O Si Si O O O O O O O O Si O O O Si O Si O O O O O O Si O Si O Si O Si O Si O Si O O O O O O O Hf O O O O O O Hf Hf Hf O Hf O Hf O O Hf O O O O O O O O O O Hf O O Hf O O O O Hf O Hf Hf O O O O Hf O Hf O O Hf O O O Hf Hf O O Hf Hf Hf Hf O Hf Hf O O Hf O Nb O O O O Nb Nb Sr O Nb Nb O O O Nb O O O O Sr O O O O", "tags": "1010001111111110011110001100010101011111001110111010111000000010011100001121121121221222111112221212112112221122111122222121122111112122222122211111111111111111111111111", "positions_angstrom": [[7.411, 9.795, 12.029], [4.009, 0.845, 5.989], [10.166, 3.186, 13.354], [4.506, 9.771, 6.104], [3.148, 3.468, 6.457], [2.521, 4.906, 7.053], [3.346, 4.962, 10.035], [8.893, 3.028, 9.464], [5.059, 10.467, 12.665], [9.937, 5.965, 11.07], [6.149, 2.788, 12.911], [10.019, 9.488, 12.661], [2.017, 5.54, 10.765], [8.423, 7.492, 12.587], [6.918, 2.403, 11.503], [4.399, 2.02, 8.349], [7.486, 9.611, 6.296], [4.165, 1.981, 9.979], [2.993, 1.526, 13.122], [3.07, 0.898, 10.551], [8.361, 1.75, 12.067], [7.993, 0.663, 6.154], [10.472, 0.589, 6.539], [8.596, 8.468, 5.881], [5.855, 9.525, 11.647], [7.23, 6.092, 10.754], [9.773, 7.464, 6.437], [3.448, 8.718, 5.393], [9.188, 4.302, 8.567], [2.232, 0.722, 11.963], [3.411, 1.947, 7.052], [8.481, 6.102, 11.781], [0.634, 7.739, 5.548], [9.945, 2.258, 12.015], [2.069, 1.305, 7.71], [2.112, 9.654, 12.367], [0.962, 9.029, 14.759], [8.738, 8.921, 11.898], [0.919, 6.641, 11.184], [7.509, 3.301, 10.273], [2.666, 6.396, 6.345], [0.243, 10.16, 8.934], [9.045, 8.72, 10.301], [3.495, 3.403, 10.391], [1.085, 7.286, 12.672], [9.349, 5.873, 6.364], [5.72, 9.818, 10.038], [0.945, 8.853, 13.168], [1.031, 7.882, 10.141], [8.902, 1.745, 8.433], [5.619, 1.795, 10.694], [9.834, 4.478, 7.078], [4.623, 5.682, 10.712], [9.265, 4.327, 14.068], [10.063, 2.988, 10.574], [1.863, 9.152, 7.233], [10.144, 7.732, 8.014], [6.03, 9.548, 5.523], [9.42, 3.087, 6.273], [0.948, 4.583, 7.227], [9.185, 1.55, 6.832], [3.348, 5.159, 8.41], [5.774, 6.786, 10.552], [7.209, 9.273, 7.858], [2.166, 7.961, 6.119], [3.911, 2.984, 14.925], [10.348, 8.637, 9.341], [8.334, 4.935, 12.884], [1.078, 0.036, 7.594], [4.611, 9.432, 7.702], [5.838, 8.989, 8.656], [5.655, 7.423, 9.045], [5.81, 2.274, 19.007], [3.601, 9.437, 19.055], [1.758, 4.209, 24.555], [4.068, 3.996, 17.331], [6.706, 4.356, 17.456], [4.197, 0.7, 24.604], [0.92, 9.73, 16.62], [0.656, 7.707, 20.725], [1.794, 2.463, 22.598], [9.52, 4.644, 17.372], [1.757, 0.709, 24.551], [7.01, 7.704, 24.555], [0.872, 9.576, 18.81], [5.635, 4.204, 23.081], [0.387, 4.206, 23.079], [8.303, 5.952, 24.179], [0.794, 4.178, 20.931], [7.345, 9.5, 20.484], [7.387, 9.523, 15.968], [2.14, 5.809, 20.352], [3.705, 6.113, 18.958], [4.2, 4.202, 24.605], [5.635, 0.702, 23.082], [9.448, 0.705, 24.607], [5.724, 8.021, 20.905], [1.796, 9.454, 22.597], [8.304, 7.76, 20.726], [9.451, 4.204, 24.605], [1.144, 5.434, 18.631], [3.153, 7.65, 20.692], [9.766, 2.457, 22.789], [3.317, 1.797, 18.654], [0.746, 2.374, 18.994], [8.301, 9.452, 24.18], [9.771, 9.457, 22.791], [4.518, 2.452, 22.792], [9.87, 7.772, 19.055], [2.286, 0.597, 16.423], [7.045, 5.955, 22.596], [9.769, 5.955, 22.786], [10.019, 5.465, 14.986], [7.295, 2.402, 20.463], [6.045, 9.786, 18.894], [9.911, 0.698, 19.152], [8.3, 2.454, 24.182], [4.52, 9.451, 22.789], [7.046, 9.449, 22.598], [7.01, 4.206, 24.552], [1.759, 7.703, 24.549], [2.866, 2.521, 16.615], [1.796, 5.951, 22.593], [4.968, 4.39, 19.019], [8.461, 0.713, 20.721], [4.52, 5.952, 22.789], [0.384, 0.708, 23.082], [0.705, 0.637, 20.901], [8.531, 3.992, 20.746], [6.127, 6.157, 19.231], [2.041, 9.41, 20.484], [2.119, 2.371, 20.449], [9.451, 7.702, 24.602], [5.892, 0.714, 20.991], [0.387, 7.703, 23.077], [5.638, 7.702, 23.082], [3.051, 5.951, 24.177], [3.05, 2.454, 24.18], [4.2, 7.701, 24.606], [9.984, 4.011, 19.268], [3.051, 9.451, 24.179], [7.043, 2.453, 22.599], [7.007, 0.703, 24.552], [7.57, 5.858, 20.604], [5.533, 7.912, 11.721], [4.826, 1.628, 13.786], [5.566, 0.982, 15.269], [0.688, 1.25, 11.948], [8.157, 3.738, 15.154], [9.947, 0.448, 17.042], [4.667, 7.729, 19.33], [6.807, 8.003, 16.627], [7.686, 1.456, 16.439], [6.02, 4.162, 20.9], [0.912, 5.66, 16.535], [7.967, 5.178, 16.512], [3.312, 4.051, 20.329], [8.191, 7.054, 17.502], [6.769, 6.476, 15.444], [4.664, 0.643, 19.431], [8.76, 9.455, 18.936], [9.291, 5.913, 19.546], [0.342, 7.554, 17.218], [5.064, 7.863, 17.349], [4.514, 5.286, 15.305], [2.383, 6.258, 15.766], [3.302, 0.665, 20.859], [8.65, 2.349, 18.788], [1.387, 3.795, 16.42]]}, "structure_after_r2SCAN": {"cell_angstrom": [10.5, 10.5, 30.0], "elements": "O O O Si O Si Si Si O O O O O O Si O Si Si O O O O O O Si O Si O O Si Si Si O Si O O O Si Si O O O O O O O O Si O O O Si O Si O O O O O O Si O Si O Si O Si O Si O Si O O O O O O O Hf O O O O O O Hf Hf Hf O Hf O Hf O O Hf O O O O O O O O O O Hf O O Hf O O O O Hf O Hf Hf O O O O Hf O Hf O O Hf O O O Hf Hf O O Hf Hf Hf Hf O Hf Hf O O Hf O Nb O O O O Nb Nb Sr O Nb Nb O O O Nb O O O O Sr O O O O", "tags": "1010001111111110011110001100010101011111001110111010111000000010011100001121121121221222111112221212112112221122111122222121122111112122222122211111111111111111111111111", "positions_angstrom": [[7.484, 9.608, 12.131], [4.009, 0.845, 5.989], [10.291, 2.928, 13.221], [4.506, 9.771, 6.104], [3.148, 3.468, 6.457], [2.521, 4.906, 7.053], [3.43, 4.872, 10.008], [8.931, 3.016, 9.452], [5.111, 10.268, 12.656], [10.032, 5.885, 10.886], [6.31, 2.56, 12.894], [10.107, 9.351, 12.739], [2.134, 5.48, 10.747], [8.569, 7.307, 12.551], [7.01, 2.261, 11.442], [4.399, 2.02, 8.349], [7.486, 9.611, 6.296], [4.211, 1.913, 9.963], [3.083, 1.34, 13.042], [3.17, 0.763, 10.467], [8.472, 1.535, 11.858], [7.993, 0.663, 6.154], [10.472, 0.589, 6.539], [8.596, 8.468, 5.881], [5.951, 9.362, 11.656], [7.346, 6.039, 10.638], [9.773, 7.464, 6.437], [3.448, 8.718, 5.393], [9.188, 4.302, 8.567], [2.336, 0.553, 11.868], [3.411, 1.947, 7.052], [8.605, 5.974, 11.651], [0.634, 7.739, 5.548], [10.055, 2.057, 11.853], [2.069, 1.305, 7.71], [2.201, 9.478, 12.235], [1.24, 8.761, 14.657], [8.837, 8.784, 11.947], [1.0, 6.561, 11.065], [7.564, 3.272, 10.291], [2.666, 6.396, 6.345], [0.243, 10.16, 8.934], [9.137, 8.672, 10.345], [3.518, 3.317, 10.401], [1.141, 7.131, 12.574], [9.349, 5.873, 6.364], [5.828, 9.756, 10.074], [1.07, 8.683, 13.081], [1.121, 7.837, 10.064], [8.902, 1.745, 8.433], [5.672, 1.726, 10.655], [9.834, 4.478, 7.078], [4.771, 5.528, 10.616], [9.414, 4.108, 13.884], [10.156, 2.924, 10.494], [1.863, 9.152, 7.233], [10.144, 7.732, 8.014], [6.03, 9.548, 5.523], [9.42, 3.087, 6.273], [0.948, 4.583, 7.227], [9.185, 1.55, 6.832], [3.348, 5.159, 8.41], [5.867, 6.688, 10.482], [7.209, 9.273, 7.858], [2.166, 7.961, 6.119], [4.02, 2.812, 14.776], [10.402, 8.62, 9.336], [8.511, 4.74, 12.691], [1.078, 0.036, 7.594], [4.611, 9.432, 7.702], [5.838, 8.989, 8.656], [5.655, 7.423, 9.045], [6.163, 1.92, 18.82], [3.965, 9.086, 18.873], [2.146, 3.844, 24.357], [4.354, 3.645, 17.201], [6.984, 4.064, 17.324], [4.585, 0.335, 24.407], [1.241, 9.443, 16.493], [1.019, 7.349, 20.553], [2.181, 2.098, 22.4], [9.781, 4.318, 17.178], [2.145, 0.344, 24.353], [7.397, 7.339, 24.358], [1.234, 9.226, 18.64], [6.022, 3.838, 22.884], [0.774, 3.841, 22.881], [8.69, 5.587, 23.981], [1.147, 3.819, 20.73], [7.699, 9.155, 20.273], [7.624, 9.243, 15.703], [2.47, 5.452, 20.152], [4.022, 5.748, 18.761], [4.587, 3.837, 24.408], [6.022, 0.336, 22.885], [9.835, 0.34, 24.409], [6.072, 7.718, 20.693], [2.183, 9.089, 22.399], [8.646, 7.4, 20.534], [9.838, 3.839, 24.407], [1.454, 5.123, 18.446], [3.51, 7.291, 20.507], [10.154, 2.092, 22.591], [3.66, 1.445, 18.49], [1.111, 2.033, 18.79], [8.689, 9.087, 23.983], [10.159, 9.092, 22.594], [4.906, 2.087, 22.594], [10.213, 7.423, 18.913], [2.581, 0.317, 16.265], [7.432, 5.59, 22.398], [10.157, 5.59, 22.588], [10.206, 5.207, 14.807], [7.663, 2.05, 20.265], [6.431, 9.488, 18.648], [10.26, 0.365, 18.983], [8.688, 2.089, 23.984], [4.907, 9.086, 22.591], [7.433, 9.084, 22.4], [7.397, 3.841, 24.354], [2.147, 7.338, 24.351], [3.092, 2.249, 16.484], [2.183, 5.586, 22.395], [5.298, 4.032, 18.862], [8.826, 0.368, 20.542], [4.907, 5.587, 22.591], [0.771, 0.343, 22.884], [1.083, 0.289, 20.707], [8.904, 3.634, 20.55], [6.434, 5.809, 19.098], [2.423, 9.065, 20.294], [2.48, 2.015, 20.258], [9.839, 7.337, 24.404], [6.257, 0.344, 20.789], [0.774, 7.338, 22.879], [6.025, 7.336, 22.884], [3.438, 5.586, 23.98], [3.437, 2.089, 23.982], [4.587, 7.336, 24.408], [10.333, 3.671, 19.048], [3.438, 9.086, 23.982], [7.431, 2.088, 22.401], [7.394, 0.338, 24.354], [7.929, 5.49, 20.411], [5.618, 7.761, 11.69], [4.94, 1.43, 13.736], [5.671, 0.837, 15.254], [0.785, 1.046, 11.753], [8.319, 3.503, 14.961], [10.256, 0.133, 16.888], [5.0, 7.35, 19.15], [7.091, 7.724, 16.414], [7.955, 1.122, 16.259], [6.395, 3.791, 20.709], [1.138, 5.381, 16.332], [8.221, 4.902, 16.362], [3.66, 3.698, 20.167], [8.44, 6.765, 17.328], [7.039, 6.19, 15.261], [5.027, 0.295, 19.231], [9.126, 9.112, 18.771], [9.61, 5.564, 19.33], [0.591, 7.219, 17.051], [5.373, 7.5, 17.184], [4.744, 5.054, 15.245], [2.594, 5.987, 15.556], [3.681, 0.31, 20.684], [8.998, 2.003, 18.6], [1.608, 3.517, 16.279]]}, "run_times": ["melt and quench of 2 cells with the learned potential PET-MAD, 64 runs (169 atoms): 2,205 to 4,944 s each on 4 vCPUs (AMD EPYC, Intel Xeon).", "r²SCAN relaxation, 128 runs (169 atoms): 111 to 1,099 s each on 16 vCPUs (AMD EPYC, Intel Xeon).", "HSE06 single point, 4 runs (169 atoms): 455 to 618 s each on 16 vCPUs (AMD EPYC)."]}